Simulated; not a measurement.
{"formula": "ScRu2IrC", "space_group": "P4/mmm", "property": "Mössbauer parameters", "of": {"nucleus": "193Ir"}, "method": {"name": "r²SCAN", "program": "dft", "known_error": "These runs use's own PAW data, which differ from the ground state's."}, "notes": ["Spin–orbit coupling is left out, which can move the gradients at and beside Ir. In our tests it moved some heavy elements' by next to nothing, and Bi's in Bi₂Se₃ by over half."], "structure": {"cell": {"a": 4.082, "c": 4.029}, "sites": [["Sc", "1a", 0, 0, 0], ["Ru", "2e", 0, 0.5, 0.5], ["Ir", "1c", 0.5, 0.5, 0], ["C", "1d", 0.5, 0.5, 0.5]], "relaxed_in": "r²SCAN", "starting_structure": "a calculated one from the Alexandria database"}, "values": {"sites": {"Ir": {"isomer_shift_mm_per_s": 0.04, "quadrupole_splitting_mm_per_s": -1.51, "Vzz_1e21_V_per_m2": -9.79, "asymmetry": 0, "Vzz_axis": "along c (towards a neighbouring C)"}}}, "ground_state": {"method": "r²SCAN", "program": "dft", "energy_above_hull_meV_per_atom": 68, "magnetic_order": "none"}, "notes_on_the_results": {"notes": ["The parameters are for atoms at rest. Velocities are for the γ ray of 73 keV. The splitting has the sign of eQVzz, for the ground level's tabulated quadrupole moment Q of +751 mb (Stone, IAEA, INDC(NDS)-0833, 2021).", "By Löwdin's projections in the DFT code, Ir's d orbitals hold 7.85 electrons, and dxy + dx²−y² − (dxz + dyz)/2 − dz² is +0.54, with z along the axis of Vzz. These counts move charge from anions to cations, so they compare only between sites with like neighbours, and to about 0.03 electron. A positive imbalance makes Vzz more positive, but uneven p orbitals, which aren't counted, often outweigh it.", "The isomer shift is against Ir metal, from the density at the nucleus by a straight line that is fitted to the measured shifts of 7 sites. So few sites make the known error itself unsure, and five of them are complex ions, which we calculated in salts of our own choice."]}, "run_times": {"this_property": ["r²SCAN single point with electric field gradients (5 atoms, 5,488 k-points): 24 s on 4 vCPUs (Intel Xeon).", "r²SCAN single point with electric field gradients on a coarser k-mesh as a check (5 atoms, 2,662 k-points): 9 s on 4 vCPUs (AMD EPYC).", "r²SCAN single point (5 atoms, 1,296 k-points): 7 s on 4 vCPUs (AMD EPYC).", "Together these used 2.7 vCPU-minutes."]}}